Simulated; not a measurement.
{"formula": "Ba2PbZrO6", "space_group": "Fm-3m", "property": "refractive index and optical absorption", "method": {"name": "r²SCAN by independent particles, moved to HSE06's gap, without excitons, local fields, phonons or spin–orbit coupling", "program": "dft", "known_error": "In our tests on 54 crystals with direct gaps over 1.2 eV, it missed the refractive index measured below the gap by 3% on average, while Abbe numbers were about a quarter too high, and absorption near the edge was often only half the measured."}, "notes": ["If p, d or f levels of Pb form a band edge, spin–orbit coupling mixes them, which can brighten a weak or forbidden transition, though not one that parity forbids.", "The onsets share the error of HSE06's gap. In our tests on 150 semiconductors to which it gave 1 to 4 eV, HSE06 missed the measured gap by 0.3 eV on average, and was up to about 1 eV too narrow in ionic ones.", "The remaining notes are on the crystal's structure and ground state.", "The gap in r²SCAN is typically 20 to 30% too narrow, by our tests."], "structure": {"cell": {"a": 8.483}, "sites": [["Ba", "8c", 0.25, 0.25, 0.25], ["Pb", "4a", 0, 0, 0], ["Zr", "4b", 0.5, 0.5, 0.5], ["O", "24e", 0.2544, 0, 0]], "relaxed_in": "r²SCAN", "starting_structure": "a calculated one from the Alexandria database"}, "values": {"refractive_index_at_long_wavelengths": 2.07, "electronic_permittivity": 4.3, "refractive_index_at_589_nm": 2.13, "abbe_number": 28, "onset_of_direct_absorption_at_1_per_μm_eV": 4.65, "onset_above_band_gap_eV": 0.81, "onset_of_direct_absorption_at_10_per_μm_eV": 4.8, "direct_absorption_at_589_nm_per_μm": 0, "efficiency_of_an_ideal_solar_cell_0.5_μm_thick_by_direct_absorption_percent": 0.0}, "ground_state": {"method": "r²SCAN", "program": "dft", "energy_above_hull_meV_per_atom": 0, "magnetic_order": "none"}, "notes_on_the_results": {"notes": ["Every transition is moved up by 1.05 eV, which makes the least direct gap 3.89 eV, as in HSE06. The band gap in HSE06 is 3.84 eV, and without phonons nothing is absorbed between the two.", "The transition across r²SCAN's least direct gap, at X, is forbidden or nearly so: its Kane energy 2|p|²/m is under 0.01 eV. The first transition at that point whose mean Kane energy is 1 eV or more lies 0.77 eV higher.", "Direct absorption that is under 1 per μm, but can still matter in a thick piece, begins at the least direct gap of 3.89 eV.", "Up to 11 eV, the mean ε₂, smoothed by 0.1 eV, has peaks of 5.5 at 5.2 eV and 7.6 at 7.5 eV."]}, "run_times": {"this_property": ["HSE06 single point (10 atoms, 4×4×4 k-mesh): 8 s on 16 vCPUs (Intel Xeon).", "r²SCAN single point with independent-particle optics (10 atoms, 5×5×5 k-mesh, 89 bands, k·p interpolation between the k-points): 29 s on 4 vCPUs (Intel Xeon).", "r²SCAN single point with independent-particle optics (10 atoms, 5×5×5 k-mesh, 1 k-point for the optics, 32 empty bands): 10 s on 4 vCPUs (Intel Xeon).", "Together these used 4.7 vCPU-minutes."]}}